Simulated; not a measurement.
{"formula": "Y2PdCu3", "space_group": "Fmmm", "property": "orbital make-up of the electronic states", "method": {"name": "r²SCAN, with Löwdin's projections of the states", "program": "our DFT code", "known_error": "In our tests on 61 crystals, our DFT code and VASP agreed within 0.05 eV on a centre and 1 point on a share nine times in ten, but another choice of orbitals often changes a share by 10 to 60% of itself, and typically moves a centre by 0.1 eV, or by 0.3 for an early metal's d and 0.7 for a metal's p."}, "notes": ["Our DFT code projects the states on free atoms' orbitals, made orthogonal by Löwdin's method, and our own script averages over energy, so counts and shares are approximate.", "A shell's centre is the mean energy of the middle 80% of its filled states, over all its element's atoms, and its marks are the means around their 10% and 90% points. Its count includes its share of the bonds, so a formally empty shell has one too.", "Energies are from the Fermi level, and states are counted down to −12 eV, or −17 for Y 4d. A shell may have gaps between its marks, so its centre is a mean and needn't be a level. Weight in a distant band can pull a mark far out, and the centre too.", "Densities of states are of both spins, and are converged to about 5%, except beside narrow peaks and in dips. Those at the Fermi level are averaged over about 0.1 eV, so beside a steep edge they take in its tail.", "The rest of the states lies in shells that aren't named, such as most elements' outer s, or in no orbital, as between the atoms. Most metals' empty p shells aren't projected on, so their neighbours' counts and shares take in part of that weight.", "The d shell of Y is wide enough to take in part of the neighbours' states, so its weight in the filled states and at the Fermi level can be too high."], "structure": {"cell": {"a": 7.17, "b": 8.552, "c": 14.631}, "sites": [["Y", "8f", 0.25, 0.25, 0.25], ["Y", "8g", 0.2485, 0, 0], ["Pd", "8i", 0, 0, 0.1661], ["Cu", "8i", 0, 0, 0.3376], ["Cu", "16m", 0, 0.2434, 0.4184]], "relaxed_in": "r²SCAN", "starting_structure": "a calculated one from the Alexandria database"}, "values": {"filled_shells": {"Y 4d": {"electrons_per_atom": 2.1, "centre_eV": -2.46, "lower_mark_eV": -4.7, "upper_mark_eV": -0.2}, "Pd 4d": {"electrons_per_atom": 9.4, "centre_eV": -3.38, "lower_mark_eV": -4.4, "upper_mark_eV": -2.1}, "Cu 3d": {"electrons_per_atom": 9.7, "centre_eV": -3.14, "lower_mark_eV": -4.1, "upper_mark_eV": -2.2}}, "states_at_the_fermi_level_per_eV_per_atom": 0.65, "mean_states_per_eV_per_atom_in_ranges_from_the_fermi_level": {"−1.5 to 0 eV": 0.45, "−0.3 to 0 eV": 0.62, "0 to 0.3 eV": 0.54, "0 to 1.5 eV": 0.72}, "shares_at_the_fermi_level_percent": {"Y 4d": 54, "Cu 3d": 7, "Pd 4d": 4, "the rest": 36}, "states_at_the_fermi_level_per_eV_per_atom_of_its_element": {"Y 4d": 1.05, "Pd 4d": 0.15, "Cu 3d": 0.09}}, "ground_state": {"method": "r²SCAN", "program": "our DFT code", "energy_above_hull_meV_per_atom": 46, "magnetic_order": "none"}, "notes_on_the_results": {"notes": ["Within 1.5 eV of the Fermi level the density of states, per eV and atom and averaged over about 0.1 eV, is highest (0.88) at +1.25 eV. Within 1.5 eV of the Fermi level it is lowest (0.32) at −0.55 eV."]}, "run_times": {"this_property": ["Our DFT code, r²SCAN single point with density of states (12 atoms, 7×7×7 k-mesh, 13×13×13 k-mesh for the density of states): 64 s on 16 vCPUs (Intel Xeon)."]}}